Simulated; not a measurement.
{"formula": "Ba4PbS5", "space_group": "I4", "property": "orbital make-up of the electronic states", "method": {"name": "r²SCAN+rVV10, with Löwdin's projections of the states", "program": "our DFT code", "known_error": "In our tests on 61 crystals, our DFT code and VASP agreed within 0.05 eV on a centre and 1 point on a share nine times in ten, but another choice of orbitals often changes a share by 10 to 60% of itself, and typically moves a centre by 0.1 eV, or by 0.3 for an early metal's d and 0.7 for a metal's p."}, "notes": ["Our DFT code projects the states on free atoms' orbitals, made orthogonal by Löwdin's method, and our own script averages over energy, so counts and shares are approximate.", "A shell's centre is the mean energy of the middle 80% of its filled states, over all its element's atoms, and its marks are the means around their 10% and 90% points. Its count includes its share of the bonds, so a formally empty shell has one too.", "Energies are from the valence-band top, and states are counted down to −17 eV. A shell may have gaps between its marks, so its centre is a mean and needn't be a level. Weight in a distant band can pull a mark far out, and the centre too.", "The shares of the highest filled and the lowest empty state are means over any states that are degenerate with them. Those within 0.3 eV can differ, since a flatter band nearby can outweigh that state.", "The rest of the states lies in shells that aren't named, such as most elements' outer s, or in no orbital, as between the atoms. Most metals' empty p shells aren't projected on, so their neighbours' counts and shares take in part of that weight.", "The empty d shell of Ba is projected on for the shares, and not for the counts.", "The d shell of Ba is wide enough to take in part of the neighbours' states, so its weight in the filled states can be too high.", "These states are calculated without spin–orbit coupling, which would split Ba 5p and Pb 6p.", "The remaining notes are on the crystal's structure and ground state.", "The gap in r²SCAN+rVV10 is typically 20 to 30% too narrow, by our tests."], "structure": {"cell": {"a": 9.964, "c": 6.353}, "sites": [["Ba", "8c", 0.1004, 0.2985, 0], ["Pb", "2a", 0, 0, 0.4791], ["S", "2a", 0, 0, 0.0476], ["S", "8c", 0.0975, 0.2948, 0.4992]], "relaxed_in": "r²SCAN+rVV10", "starting_structure": "a calculated one from the Alexandria database"}, "values": {"filled_shells": {"Ba 5p": {"electrons_per_atom": 6.0, "centre_eV": -11.72, "lower_mark_eV": -12.5, "upper_mark_eV": -10.5}, "Pb 6s": {"electrons_per_atom": 1.9, "centre_eV": -6.44, "lower_mark_eV": -8.5, "upper_mark_eV": -1.6}, "Pb 6p": {"electrons_per_atom": 1.6, "centre_eV": null, "lower_mark_eV": null, "upper_mark_eV": -1.2}, "S 3p": {"electrons_per_atom": 5.3, "centre_eV": -1.07, "lower_mark_eV": -2.2, "upper_mark_eV": -0.4}}, "shares_within_0.3_eV_of_the_valence_band_top_percent": {"S 3p": 71, "Pb 6s": 13, "Ba 5d": 11, "Pb 6p": 2, "the rest": 3}, "shares_within_0.3_eV_of_the_conduction_band_bottom_percent": {"Ba 5d": 93, "S 3p": 3, "the rest": 4}, "shares_of_the_highest_filled_state_percent": {"S 3p": 63, "Pb 6s": 19, "Ba 5d": 13, "Pb 6p": 3, "the rest": 2}, "shares_of_the_lowest_empty_state_percent": {"Ba 5d": 96, "S 3p": 1, "the rest": 4}}, "ground_state": {"method": "r²SCAN+rVV10", "program": "our DFT code", "energy_above_hull_meV_per_atom": 4, "magnetic_order": "none"}, "notes_on_the_results": {"notes": ["Part of Pb 6p lies far down, among the s bands, which pull its lower mark down to −10.9 eV, and can pull its centre too, which comes out at −2.68 eV, so neither is given as a value.", "The highest energy at which Ba 5p holds most of the states is −11.49 eV, and the next band begins 0.20 eV above that."]}, "run_times": {"this_property": ["Our DFT code, r²SCAN+rVV10 single point with density of states, 2 runs (10 atoms, 5×5×5 k-mesh, 11×11×11 k-mesh for the density of states): 42 s each on 16 vCPUs (AMD EPYC).", "Of these, the runs added for the analysis of the shells (methods run: r²SCAN+rVV10) used 11 vCPU-minutes.", "Of these, the runs added for the analysis of the band edges (methods run: r²SCAN+rVV10) used 11 vCPU-minutes.", "A calculation may also rest on runs that weren't added for it."]}}